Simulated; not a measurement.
{"formula": "NaAsO3NH3", "space_group": "P6_3", "property": "spin–orbit splittings at the band edges", "method": {"name": "r²SCAN with spin–orbit coupling", "program": "dft", "known_error": "In our tests on 11 semiconductors with no atom heavier than tellurium, r²SCAN's split-off energies were typically 5% under the measured ones (in Carrier and Wei, arXiv:cond-mat/0403409), while its gaps are usually too narrow, and its spin splittings have had only one test against measurement (Sakano et al., arXiv:1205.3005)."}, "notes": ["The bands, and so the gap, were made self-consistent with spin–orbit coupling, with no atom moved.", "Coordinates of k are in the reciprocal axes of the conventional cell.", "The remaining notes are on the crystal's structure and ground state.", "The gap in r²SCAN is typically 20 to 30% too narrow, by our tests."], "values": {"r²SCAN_gap_without_the_coupling_eV": 4.7, "r²SCAN_gap_with_the_coupling_eV": 4.7, "valence_top_at": "near k = (0.27, 0.02, 0)", "conduction_bottom_at": "Γ", "valence_spin_splitting_meV": 9, "conduction_spin_splitting_meV": 0, "conduction_spin_splitting_coefficient_α_eV_Å": "under 0.05"}, "structure": {"cell": {"a": 5.924, "c": 6.103}, "sites": [["Na", "2a", 0, 0, 0], ["As", "2b", "1/3", "2/3", 0.1853], ["O", "6c", 0.1279, 0.3562, 0.2488], ["N", "2b", "1/3", "2/3", 0.8714], ["H", "6c", 0.1634, 0.6605, 0.8155]], "relaxed_in": "r²SCAN", "starting_structure": "a calculated one from the Open Quantum Materials Database"}, "ground_state": {"method": "r²SCAN", "program": "dft", "energy_above_hull_meV_per_atom": 34, "magnetic_order": "none"}, "notes_on_the_results": {"notes": ["Without the coupling, neither edge is a threefold level that lies clear of the other bands, so no split-off energy is given.", "Spins at the valence edge: the band's two branches lie 8.8 meV apart. The edge is a valley away from the k-points at which time reversal makes them meet, so it has no linear coefficient. Of such points the band comes nearest to the edge at M, 34 meV lower, near which its branches part by 2αk, with α of 0.09 eV Å roughly along [3 2 0] and next to nothing across it.", "Spins at the conduction edge: the band's two branches lie within 1 meV of each other. Near Γ they have no splitting that is linear in k, or one with a coefficient under 0.05 eV Å."]}, "run_times": {"this_property": ["r²SCAN+SOC single point with band energies (18 atoms, 4×4×4 k-mesh, with a search for the band edges over many further k-points): 23 s on 16 vCPUs (Intel Xeon)."]}}